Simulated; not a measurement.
{"series": "Guests as interstitials at the (103)[010] symmetric tilt boundary of WSi2 (C11b)", "what_changes": "the guest", "about": "These values are gathered from the members' own records, and the series may have further members that aren't given here. A pair of members is compared in the methods that have both. The methods disagree on it if two put it in opposite orders, each by more than any stated margin, and it's otherwise too close to tell if one is within that margin. Signs are counted likewise. A percentage is null where the mean size is within the margin. Agreement between methods doesn't show that they're right.", "quantities": [{"quantity": "segregation energy, in eV: the guest's lowest form at the boundary less its lowest in the bulk, so negative where it's bound", "methods_and_checks": ["r²SCAN relaxations, from a learned potential's search, with the other methods as single points on those structures, scaled to their own lattices. They're at 0 K, with one guest in a small periodic cell. A guest is kept to its named sort of site, in the bulk too, though it may prefer another. In our tests on 6 cases in conducting compounds, twice the area moved the lowest segregation energy by 0.03 eV on average (3% of the mean size, and at most 0.05 eV), and the change in the work of separation by 0.02 eV on average (2% of the mean size, and at most 0.03 eV). Harder searches on other potentials found a form over 0.05 eV lower, in the bulk or at the boundary, in 1 of 20 random cases, and on the faces in 1 of 20. The wider cells were of NiAl, RuAl and TiN, the searches were in those, ZrN and TaN, and neither had a silicide or an antisite. An added guest in a conducting compound has many forms. The perfect crystal's energy, from which a segregation energy counts, is corrected to a cell of 432 sites, by a method's own change there, or else by that of r²SCAN (or RPBE, for RPBE+D4). In MoSi2 and WSi2 a defect's energy can converge slowly with the cell's size. So a weak binding's sign may differ at a lower coverage. Too few measurements could be compared to pass or fail our segregation energies in conducting compounds. Against the only one, a loosely measured free energy in NiAl, r²SCAN bound the guest too strongly, by 438% of the measured size."], "members": [{"member": "H as an interstitial", "r²SCAN": -0.08, "PBEsol": -0.13, "RPBE": -0.16}, {"member": "B as an interstitial", "r²SCAN": -1.44, "PBEsol": -1.49, "RPBE": -1.61}, {"member": "C as an interstitial", "r²SCAN": -2.75, "PBEsol": -2.61, "RPBE": -2.5}, {"member": "N as an interstitial", "r²SCAN": -1.44, "PBEsol": -1.35, "RPBE": -1.27}, {"member": "O as an interstitial", "r²SCAN": -1.46, "PBEsol": -1.27, "RPBE": -1.28}, {"member": "F as an interstitial", "r²SCAN": -1.77, "PBEsol": -1.75, "RPBE": -1.77}], "agreement": {"margin": 0.05, "all methods": {"on_each_member's_sign": {"agree": 6, "disagree": 0}, "on_each_pair's_order": {"agree": 12, "disagree": 0, "too_close_to_tell": 3}}, "PBEsol against r²SCAN": {"on_each_member's_sign": {"agree": 6, "disagree": 0}, "on_each_pair's_order": {"agree": 12, "disagree": 0, "too_close_to_tell": 3}, "mean_difference": 0.0567, "mean_absolute_difference_as_percent_of_the_mean_size": 6.0, "mean_absolute_difference_in_changes_between_members_as_percent_of_their_mean_size": 12.8}, "RPBE against r²SCAN": {"on_each_member's_sign": {"agree": 6, "disagree": 0}, "on_each_pair's_order": {"agree": 12, "disagree": 0, "too_close_to_tell": 3}, "mean_difference": 0.0583, "mean_absolute_difference_as_percent_of_the_mean_size": 9.5, "mean_absolute_difference_in_changes_between_members_as_percent_of_their_mean_size": 21.2}}}, {"quantity": "change in the ideal work of separation, in eV for each guest, when the boundary is parted into two free faces, with the guest in its lowest form on or just under either face", "methods_and_checks": ["r²SCAN relaxations, from a learned potential's search, with the other methods as single points on those structures, scaled to their own lattices. They're at 0 K, with one guest in a small periodic cell. A guest is kept to its named sort of site, in the bulk too, though it may prefer another. In our tests on 6 cases in conducting compounds, twice the area moved the lowest segregation energy by 0.03 eV on average (3% of the mean size, and at most 0.05 eV), and the change in the work of separation by 0.02 eV on average (2% of the mean size, and at most 0.03 eV). Harder searches on other potentials found a form over 0.05 eV lower, in the bulk or at the boundary, in 1 of 20 random cases, and on the faces in 1 of 20. The wider cells were of NiAl, RuAl and TiN, the searches were in those, ZrN and TaN, and neither had a silicide or an antisite. An added guest in a conducting compound has many forms. Too few measurements could be compared to pass or fail our changes to cohesion in conducting compounds. r²SCAN had the right sign for 0 of 2 guests that mechanical tests find to strengthen NiAl's boundaries, or for 2 of 2 with the guest left where the cut finds it. No other compound was checked."], "members": [{"member": "H as an interstitial", "r²SCAN": -1.68, "PBEsol": -1.47, "RPBE": -1.54}, {"member": "B as an interstitial", "r²SCAN": -1.74, "PBEsol": -1.56, "RPBE": -1.48}, {"member": "C as an interstitial", "r²SCAN": -2.18, "PBEsol": -1.97, "RPBE": -1.91}, {"member": "N as an interstitial", "r²SCAN": -3.05, "PBEsol": -2.68, "RPBE": -2.83}, {"member": "O as an interstitial", "r²SCAN": -3.45, "PBEsol": -3.28, "RPBE": -3.32}, {"member": "F as an interstitial", "r²SCAN": -5.04, "PBEsol": -5.01, "RPBE": -5.08}], "agreement": {"margin": 0.05, "all methods": {"on_each_member's_sign": {"agree": 6, "disagree": 0}, "on_each_pair's_order": {"agree": 14, "disagree": 1}}, "PBEsol against r²SCAN": {"on_each_member's_sign": {"agree": 6, "disagree": 0}, "on_each_pair's_order": {"agree": 15, "disagree": 0}, "mean_difference": 0.195, "mean_absolute_difference_as_percent_of_the_mean_size": 6.8, "mean_absolute_difference_in_changes_between_members_as_percent_of_their_mean_size": 8.1}, "RPBE against r²SCAN": {"on_each_member's_sign": {"agree": 6, "disagree": 0}, "on_each_pair's_order": {"agree": 14, "disagree": 1}, "mean_difference": 0.163, "mean_absolute_difference_as_percent_of_the_mean_size": 6.2, "mean_absolute_difference_in_changes_between_members_as_percent_of_their_mean_size": 8.9}}}]}